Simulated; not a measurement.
{"formula": "La3Pt8Ge3", "space_group": "C2/m", "property": "electric field gradients and quadrupole couplings", "method": {"name": "r²SCAN", "program": "dft", "known_error": "These runs use's own PAW data, which differ from the ground state's."}, "notes": ["The gradients are for atoms at rest. Vzz is the tensor's principal value of largest size. A coupling is the size of eQVzz/h, for the isotope's tabulated quadrupole moment Q (Stone, IAEA, INDC(NDS)-0833, 2021). A site's number counts its element's sites in the structure's order.", "Spin–orbit coupling is left out, which can move the gradients at and beside Pt. In our tests it moved some heavy elements' by next to nothing, and Bi's in Bi₂Se₃ by over half.", "At La1, La2, Ge1 and Ge2, a coarser mesh of k-points may change the gradient by up to a quarter, or by 0.04 × 10²¹ V/m² where it is small."], "caution": "Some of these results are doubtful; see the notes after them.", "values": {"sites": {"La1": {"Vzz_1e21_V_per_m2": -10.6, "asymmetry": 0.36, "isotope": "139La", "quadrupole_coupling_size_MHz": 52.8, "highest_NQR_line_MHz": 11.2}, "La2": {"Vzz_1e21_V_per_m2": -3.97, "asymmetry": 0.17, "isotope": "139La", "quadrupole_coupling_size_MHz": 19.8, "highest_NQR_line_MHz": 4.22}, "Pt1": {"Vzz_1e21_V_per_m2": 35.3, "asymmetry": 0.56, "Vzz_axis": "at 80° to its shortest bond (to Ge)"}, "Pt2": {"Vzz_1e21_V_per_m2": -22.7, "asymmetry": 0.97}, "Pt3": {"Vzz_1e21_V_per_m2": 35.4, "asymmetry": 0.65, "Vzz_axis": "at 83° to its shortest bond (to Ge)"}, "Pt4": {"Vzz_1e21_V_per_m2": 17.2, "asymmetry": 0.34, "Vzz_axis": "at 51° to its shortest bond (to Ge)"}, "Ge1": {"Vzz_1e21_V_per_m2": -7.48, "asymmetry": 0.22, "isotope": "73Ge", "quadrupole_coupling_size_MHz": 35.5, "highest_NQR_line_MHz": 5.89}, "Ge2": {"Vzz_1e21_V_per_m2": 7.6, "asymmetry": 0.76, "isotope": "73Ge", "quadrupole_coupling_size_MHz": 36.0, "highest_NQR_line_MHz": 5.71}}}, "structure": {"cell": {"a": 16.408, "b": 4.367, "c": 8.976, "beta": 121.82}, "sites": [["La", "2a", 0, 0, 0], ["La", "4i", 0.2928, 0, 0.3336], ["Pt", "4i", 0.1082, 0, 0.3842], ["Pt", "4i", 0.1376, 0, 0.8425], ["Pt", "4i", 0.3562, 0, 0.7555], ["Pt", "4i", 0.4909, 0, 0.3107], ["Ge", "2c", 0, 0, 0.5], ["Ge", "4i", 0.3265, 0, 0.9963]], "relaxed_in": "r²SCAN", "starting_structure": "a calculated one from the Alexandria database"}, "ground_state": {"method": "r²SCAN", "program": "dft", "energy_above_hull_meV_per_atom": 44, "magnetic_order": "none"}, "notes_on_the_results": {"notes": ["By Löwdin's projections in the DFT code, Pt1's d orbitals hold 9.00 electrons, and dxy + dx²−y² − (dxz + dyz)/2 − dz² is −0.10, with z along the axis of Vzz; Pt2's d orbitals hold 9.00 electrons, and dxy + dx²−y² − (dxz + dyz)/2 − dz² is +0.08, with z along the axis of Vzz; Pt3's d orbitals hold 9.00 electrons, and dxy + dx²−y² − (dxz + dyz)/2 − dz² is −0.10, with z along the axis of Vzz. These counts move charge from anions to cations, so they compare only between sites with like neighbours, and to about 0.03 electron. A positive imbalance makes Vzz more positive, but uneven p orbitals, which aren't counted, often outweigh it.", "The gradient at Pt1, Pt2, Pt3 and Pt4 is what is left of large parts that cancel.", "We haven't compared a gradient at Pt1, Pt2, Pt3 and Pt4 with measurement, so the known error doesn't cover it.", "Where the asymmetry is near 1, Vzz's sign and axis say little."]}, "run_times": {"this_property": ["r²SCAN single point with electric field gradients (14 atoms, 675 k-points): 80 s on 16 vCPUs (Intel Xeon).", "r²SCAN single point with electric field gradients on a coarser k-mesh as a check (14 atoms, 360 k-points): 2.1 min on 4 vCPUs (Intel Xeon).", "r²SCAN single point (14 atoms, 360 k-points): 43 s on 16 vCPUs (Intel Xeon).", "Together these used 41 vCPU-minutes."]}}